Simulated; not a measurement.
{"formula": "Na2B4O7", "space_group": "P-1", "property": "effective masses", "method": {"name": "r²SCAN without spin–orbit coupling or phonons, as the bare bands' conductivity masses, averaged over each edge's carriers at 300 K", "program": "The DFT code and BoltzTraP2 26.3.1", "known_error": "We have no test on bands as narrow as its holes', whose masses depend strongly on the functional, and whose real carriers often hop as small polarons, while in our tests the electrons' masses of 12 semiconductors were 8% off HSE06's."}, "notes": ["A carrier's mass is the harmonic mean over directions.", "The distance to the next band is the least at one k-point, among the states within 0.1 eV of the edge.", "A density-of-states mass gives the effective density of states at 300 K, and can lie under the conductivity mass where a band isn't parabolic.", "Values are capped at 50 mₑ. A heavier mass is only rough, and the interpolation's noise can make it far too light.", "The remaining notes are on the crystal's structure and ground state.", "The gap in r²SCAN is typically 20 to 30% too narrow, by our tests."], "values": {"electron_mass_mₑ": 0.63, "electron_masses_by_direction_mₑ": {"at 20° from [110]": 0.57, "at 20° from [1−10]": 0.6, "at 9° from [111]": 0.74}, "electron_density_of_states_mass_mₑ": 0.62, "effective_density_of_conduction_states_at_300_K_per_cm3": 1.2e+19, "conduction_bottom_at": "Γ", "distance_to_the_next_conduction_band_eV": 0.51, "hole_mass_mₑ": 20, "hole_masses_by_direction_mₑ": {"at 5° from a": 10, "at 21° from [111]": 26, "at 11° from [01−1]": "over 50"}, "hole_density_of_states_mass_mₑ": 11, "effective_density_of_valence_states_at_300_K_per_cm3": 9.2e+20, "valence_top_at": "Γ", "distance_to_the_next_valence_band_eV": 0.0}, "structure": {"cell": {"a": 6.704, "b": 9.591, "c": 13.264, "alpha": 104.31, "beta": 91.76, "gamma": 106.2}, "sites": [["Na", "2i", 0.0397, 0.3523, 0.3849], ["Na", "2i", 0.073, 0.3222, 0.876], ["Na", "2i", 0.1728, 0.8981, 0.5289], ["Na", "2i", 0.2117, 0.908, 0.0244], ["Na", "2i", 0.3663, 0.5959, 0.1985], ["Na", "2i", 0.4317, 0.6043, 0.7022], ["B", "2i", 0.0445, 0.6193, 0.3302], ["B", "2i", 0.0794, 0.6251, 0.8293], ["B", "2i", 0.1949, 0.2508, 0.0768], ["B", "2i", 0.2008, 0.8988, 0.3024], ["B", "2i", 0.2031, 0.0982, 0.2187], ["B", "2i", 0.2624, 0.2804, 0.5974], ["B", "2i", 0.2627, 0.8994, 0.7995], ["B", "2i", 0.2678, 0.1064, 0.7223], ["B", "2i", 0.3208, 0.1691, 0.4116], ["B", "2i", 0.3699, 0.1627, 0.9144], ["B", "2i", 0.3774, 0.6798, 0.4549], ["B", "2i", 0.4198, 0.6505, 0.9263], ["O", "2i", 0.0272, 0.3179, 0.0854], ["O", "2i", 0.0624, 0.4843, 0.2572], ["O", "2i", 0.1523, 0.7472, 0.2842], ["O", "2i", 0.158, 0.1254, 0.1278], ["O", "2i", 0.1634, 0.6396, 0.4343], ["O", "2i", 0.1664, 0.3866, 0.6541], ["O", "2i", 0.1734, 0.946, 0.2129], ["O", "2i", 0.1951, 0.2322, 0.4853], ["O", "2i", 0.195, 0.1862, 0.966], ["O", "2i", 0.2089, 0.7479, 0.7814], ["O", "2i", 0.2137, 0.9522, 0.7153], ["O", "2i", 0.2197, 0.139, 0.6332], ["O", "2i", 0.2328, 0.5613, 0.8707], ["O", "2i", 0.2746, 0.0024, 0.3954], ["O", "2i", 0.2762, 0.2044, 0.3113], ["O", "2i", 0.3602, 0.2084, 0.8139], ["O", "2i", 0.3664, 0.0008, 0.8898], ["O", "2i", 0.4037, 0.361, 0.1213], ["O", "2i", 0.4286, 0.7443, 0.0242], ["O", "2i", 0.454, 0.7617, 0.5557], ["O", "2i", 0.4952, 0.3575, 0.619]], "relaxed_in": "r²SCAN", "starting_structure": "a measured one from the Crystallography Open Database"}, "ground_state": {"method": "r²SCAN", "program": "dft", "energy_above_hull_meV_per_atom": 0, "magnetic_order": "none"}, "notes_on_the_results": {"notes": ["Holes, whose edge lies at Γ: 9.99 mₑ at 5° from a, 26.5 at 21° from [111] and 110 at 11° from [01−1], with a harmonic mean of 20.4. Their density-of-states mass, with all bands and valleys, is 11.1 mₑ. At the edge's own wavevector, the next band lies 0.05 eV lower. Among the states within 0.1 eV of the edge, that vertical distance falls to zero.", "The remaining notes are on the crystal's structure and ground state.", "Another structure of this formula, a measured one (COD 1570775) in space group P-1 too but with its atoms arranged differently, lies 7 meV per atom above the crystal."]}, "run_times": {"this_property": ["r²SCAN single point with band energies, 6 runs (78 atoms, 18 k-points): from 20 s (bands at 7 k-points) to 4.1 min (bands at 267 k-points) on 16 vCPUs, summing to 12 min.", "BoltzTraP2, band interpolation and Boltzmann transport (78 atoms, 10 bands, 480 irreducible k-points): 19 s on 4 vCPUs (AMD EPYC).", "Together these used 3.2 vCPU-hours."]}}